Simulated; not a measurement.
{"formula": "CaRhO3", "space_group": "Cmcm", "property": "magnetic moments under pressure", "method": {"name": "r²SCAN, from cells of slightly less and more volume with the shape and atoms relaxed, at 0 K", "program": "dft", "known_error": "In our tests of r²SCAN on three strongly magnetic metals, the net moment's fall with pressure was within 12% of the measured one in two of them, but three times too small in YFe₂, and in 29 crystals whose d ln m/d ln V was 1 or more, another meta-GGA found no magnetic order in half, and typically differed by a factor of two in the rest."}, "notes": ["The remaining notes are on the crystal's structure and ground state.", "Without a U, r²SCAN can turn an insulating oxide or halide with moments into a metal.", "r²SCAN can give a metal moments that are too large, or that the real one lacks, and can choose the wrong order."], "caution": "The crystal's structure or ground state is in some doubt; see the notes after the results.", "values": {"log_moment_slope_with_log_volume": 0.06, "hydrostatic_bulk_modulus_GPa": 172}, "structure": {"cell": {"a": 3.107, "b": 9.788, "c": 7.288}, "sites": [["Ca", "4c", 0, 0.2504, 0.25], ["Rh", "4a", 0, 0, 0], ["O", "4c", 0, 0.9244, 0.25], ["O", "8f", 0, 0.3732, 0.5522]], "relaxed_in": "r²SCAN", "starting_structure": "a calculated one from the Materials Project"}, "ground_state": {"method": "r²SCAN", "program": "dft", "energy_above_hull_meV_per_atom": 0, "magnetic_order": "ferromagnetic", "kind_of_order_is_decided_in_this_method": false}, "notes_on_the_results": {"notes": ["With 2% less and more volume (steps of 0.02 in ln V), and the shape and atoms relaxed, in the same magnetic order, the pressure changes by +3.60 and −3.29 GPa, which is a bulk modulus of 172 GPa. Each 1% of volume changes a by 0.27%, b by 0.49% and c by 0.25%.", "The integral of the spin density's size, which is 0.21 μB per atom, changes by −0.12% when squeezed and by +0.12% when stretched, so d ln m/d ln V is 0.06. The net moment doesn't change.", "The remaining notes are on the crystal's structure and ground state.", "The magnetic order is undecided, since the lowest states are too close to rank with confidence.", "The ground state leaves out spin–orbit coupling, which is strong on Rh, and can change or remove the moments, and with them the order and any gap."]}, "run_times": {"this_property": ["r²SCAN relaxation in a fixed cell, 6 runs (10 atoms, 864 k-points, spin-polarised): from 13 s (1 step) to 35 s (4 steps) on 16 vCPUs (AMD EPYC), summing to 2.0 min."]}}